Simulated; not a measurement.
{"formula": "Sc2CuIn", "space_group": "P4/mmm", "property": "relaxed structure and formation energy", "method": {"name": "r²SCAN", "program": "dft", "known_error": "On alloys and other crystals with few anions or none in our tests, it missed measured formation enthalpies by 0.05 eV per atom and volumes by 1.5% on average. Its competing phases and elements may have used any of our builds. Put on one zero, their energies agreed within 0.13 meV per atom in nine of ten, but about one magnetic run in fifty ended in another state."}, "notes": ["A learned potential took the relaxation's first steps, and DFT finished it. No distortion of lower symmetry was looked for, except any that an order of spins or orbitals brings, so the crystal may be unstable against one.", "The hull is built from a list of measured and predicted phases of these elements, in the same method. Most of those were relaxed by a learned potential and then loosely by DFT, which in a few left the potential's cell as it was.", "In our tests the cohesive energies of 22 transition metals missed by 0.4 eV per atom on average, and a compound carries its elements' errors in proportion.", "The states at the Fermi level are averaged over about 0.1 eV.", "The formation energy is relative to hcp Sc (ferromagnetic in r²SCAN, unlike the real metal; the moments lower that metal by about 40 meV per Sc atom), fcc Cu and tetragonal In."], "caution": "Some of these results are doubtful; see the notes after them.", "structure": {"cell": {"a": 3.319, "c": 7.14}, "sites": [["Sc", "2g", 0, 0, 0.2177], ["Cu", "1c", 0.5, 0.5, 0], ["In", "1d", 0.5, 0.5, 0.5]], "relaxed_in": "r²SCAN", "before_relaxation": {"source": "a calculated one from the Alexandria database", "space_group": "P4/mmm", "cell": {"a": 3.331, "c": 7.209}, "sites": [["Sc", "2g", 0, 0, 0.2195], ["Cu", "1c", 0.5, 0.5, 0], ["In", "1d", 0.5, 0.5, 0.5]]}}, "values": {"formation_energy_eV_per_atom": -0.414, "energy_above_hull_meV_per_atom": 27, "cohesive_energy_eV_per_atom": 4.0, "band_gap_eV": 0.0, "states_at_fermi_level_per_eV_per_atom": 0.63, "unenhanced_sommerfeld_coefficient_mJ_per_K2_per_mol_of_atoms": 1.48, "density_g_per_cm3": 5.67, "volume_Å3_per_atom": 19.66, "magnetic_order": "none", "dimensions_of_bonding": 3, "is_polar": false, "nearest_neighbours_Å": {"Sc–Cu": 2.81, "Sc–In": 3.09}, "neighbours": {"Sc": "4 Cu at 2.81 Å, 4 In at 3.09 Å and 5 Sc (1 at 3.11 and 4 at 3.32 Å)", "Cu": "8 Sc at 2.81 Å [cube]", "In": "8 Sc at 3.09 Å and 4 In at 3.32 Å"}, "shortest_distances_of_other_pairs_Å": {"Cu–Cu": 3.32, "Cu–In": 3.57}, "lowest_mixture_of_other_formulas": [{"formula": "Sc2Cu2In", "space_group": "P4_2/mnm", "share_of_atoms": 0.625, "formation_energy_eV_per_atom": -0.421, "structure_is_from": "OQMD"}, {"formula": "Sc2In", "space_group": "P6_3/mmc", "share_of_atoms": 0.375, "formation_energy_eV_per_atom": -0.477, "structure_is_from": "the Materials Project"}], "energy_above_that_mixture_meV_per_atom": 27}, "notes_on_the_results": {"notes": ["Learned potentials relaxed some other structures of this formula and put them higher, and DFT didn't calculate them, so one may still be lower. The nearest is in space group Fm-3m, and is estimated to lie about 35 meV per atom higher.", "The relaxed crystal is itself among the listed phases, one from Alexandria.", "No lower state came from starting with parallel or opposed spins. The first, coarse run had moments, which died in the relaxation."]}, "run_times": {"relaxation_and_ground_state": ["The learned potential PET-MAD, first guess at the structure, which DFT may not use (4 atoms): 12 s on 4 vCPUs (Intel Xeon).", "r²SCAN single point, 16 runs: from 6 s (4 atoms, 384 k-points, light settings) to 18 s (8 atoms, 256 k-points, spin-polarised, light settings) on 4 vCPUs (AMD EPYC), summing to 3.0 min.", "r²SCAN relaxation, 2 runs (4 atoms, 486 k-points, spin-polarised, 4 steps): 17 to 18 s each on 4 vCPUs (AMD EPYC).", "r²SCAN relaxation (4 atoms, 2,700 k-points, 4 steps): 11 s on 16 vCPUs (AMD EPYC).", "r²SCAN single point with band energies (4 atoms, 576 k-points, bands at 270 k-points): 10 s on 4 vCPUs (AMD EPYC).", "Together these used 19 vCPU-minutes."]}}